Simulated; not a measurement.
{"title": "Mo dissolved in TiAl₃", "series": ["Guests in TiAl₃, on the Al site", "Guests in TiAl₃, on the Ti site", "Mo in intermetallic compounds, on a host atom's site"], "method": "Plane-wave PAW DFT in our DFT code, in a neutral periodic cell of the ideal crystal, of fixed size, at 0 K, with no zero-point energy or spin–orbit coupling. The learned potential PET-MAD-S 1.6 proposed starting structures, and gives none of the values. r²SCAN relaxed them with quicker settings: a 2×2×2 k-mesh, a smearing of 0.2 eV, coarser grids, larger cores for a host's late metals, and plane waves that fade out around 390 eV. r²SCAN's energies are single points at those structures, on a 6×6×5 mesh (interpolated from a coarser one) with that cutoff at 450 eV and a search for lower electronic and magnetic states, and are extrapolated from a smearing of 0.1 eV to none. PBEsol, RPBE and optB86b-vdW gave single points on the coarse mesh, with spin only where r²SCAN has moments and with those structures stretched to each one's own lattice, and take r²SCAN's correction for the mesh.", "definitions": "A solution energy is that of putting one guest atom in the crystal, and is positive where that costs energy. The guest comes from body-centred cubic Mo. A removed host atom goes to a reservoir at either of two limits. Each is where the host meets that pure element (hexagonal close-packed Ti; face-centred cubic Al) or, if that comes first, where the other element's vacancies cost nothing. Each method has its own limits, which are named as in r²SCAN. These are outer bounds, which ignore antisites, the host's other compounds and any that the guest would form. A relaxation volume is by how much the defect would swell the crystal at a fixed shape (which the bulk modulus also assumes), from the cell's pressure. The strain energy is roughly what that swelling would take off the solution energy, and hasn't been taken off. A route's highest saddle includes the making of any vacancy, and so is its activation energy in equilibrium, along its easiest direction. Routes and sites that aren't listed aren't compared, and may be lower.", "known_errors": "These solution energies haven't been checked against measurements. In compounds, activation energies were on average 51% off the measured ones, and 9 of 10 were too high. That misses our mark for the values. In tests, a final mesh 1.6 times as dense moved 9 solution energies by 0.03 eV on average (0.9% of their size, and 0.06 eV at most). Cells of twice the size moved 15 solution energies by 0.05 eV on average (1.4% of their size, and 0.19 eV at most). VASP in our DFT code's place moved 9 solution energies by 0.01 eV on average (0.3% of their size, and 0.03 eV at most).", "doubts": ["Some of these results are doubtful; see the notes after them."], "host": {"name": "TiAl₃", "structure": "TiAl₃ type", "space_group": "I4/mmm (139)", "r²SCAN lattice constants, Å": [3.825, 3.825, 8.56], "r²SCAN bulk modulus, GPa": 115, "supercell": "108 sites, at least 11.48 Å from their images", "formation energy, eV per atom": {"r²SCAN": -0.43, "PBEsol": -0.4, "RPBE": -0.39, "optB86b-vdW": -0.4}, "r²SCAN mean Bader charges, e": {"Ti": 0.9, "Al": -0.3}, "r²SCAN chemical potentials, in eV from the pure elements'": {"Ti-rich": {"Ti": 0.0, "Al": -0.58}, "Al-rich": {"Ti": -1.74, "Al": 0.0}}}, "sites": {"on the Ti site": {"solution energy, eV": {"against pure Ti": {"r²SCAN": 0.12, "PBEsol": 0.2, "RPBE": 0.17, "optB86b-vdW": 0.2}, "Ti-rich": {"r²SCAN": 0.12, "PBEsol": 0.2, "RPBE": 0.17, "optB86b-vdW": 0.2}, "Al-rich": {"r²SCAN": -1.62, "PBEsol": -1.42, "RPBE": -1.38, "optB86b-vdW": -1.41}}, "agreement": "r²SCAN, PBEsol, RPBE and optB86b-vdW put its value against pure Ti from 0.12 to 0.20 eV, a spread of 67% of r²SCAN's value.", "in r²SCAN": {"guest's nearest atoms' distances, Å": {"Al": [2.69, 2.69, 2.69, 2.69, 2.87, 2.87, 2.87, 2.87, 2.87, 2.87, 2.87, 2.87]}, "guest's Bader charge, e": -1.85, "guest's Bader volume, Å³": 25.6, "guest's moment, μB": 0.0, "relaxation volume, Å³": -4.4, "those distances in the perfect crystal, Å": {"Al": [2.71, 2.71, 2.71, 2.71, 2.87, 2.87, 2.87, 2.87, 2.87, 2.87, 2.87, 2.87]}, "guest's distance from the site, Å": 0.0, "largest move of a host atom, Å": 0.02, "strain energy of the fixed cell, eV": 0.0, "atoms around the guest (x y z from it, Å)": "Al -1.90 -1.90 0.00; Al 1.90 -1.90 0.00; Al -1.90 1.90 0.00; Al 1.90 1.90 0.00; Al 0.00 -1.90 2.14; Al -1.90 0.00 2.14; Al 1.91 0.00 2.14; Al -1.90 0.00 -2.14; Al 0.00 -1.90 -2.15; Al 0.00 1.91 2.14; Al 0.00 1.91 -2.14; Al 1.91 0.00 -2.15"}}, "on the Al site": {"solution energy, eV": {"against pure Al": {"r²SCAN": 0.92, "PBEsol": 0.98, "RPBE": 0.91, "optB86b-vdW": 0.95}, "Ti-rich": {"r²SCAN": 0.34, "PBEsol": 0.44, "RPBE": 0.39, "optB86b-vdW": 0.42}, "Al-rich": {"r²SCAN": 0.92, "PBEsol": 0.98, "RPBE": 0.91, "optB86b-vdW": 0.95}}, "agreement": "r²SCAN, PBEsol, RPBE and optB86b-vdW put its value against pure Al from 0.91 to 0.98 eV, a spread of 8% of r²SCAN's value.", "in r²SCAN": {"guest's nearest atoms' distances, Å": {"Ti": [2.73, 2.73, 2.73, 2.73], "Al": [2.85, 2.85, 2.85, 2.85, 2.85, 2.85, 2.85, 2.85]}, "guest's Bader charge, e": -1.04, "guest's Bader volume, Å³": 22.0, "guest's moment, μB": 0.0, "relaxation volume, Å³": -0.3, "those distances in the perfect crystal, Å": {"Ti": [2.71, 2.71, 2.71, 2.71], "Al": [2.87, 2.87, 2.87, 2.87, 2.87, 2.87, 2.87, 2.87]}, "guest's distance from the site, Å": 0.0, "largest move of a host atom, Å": 0.04, "strain energy of the fixed cell, eV": 0.0, "atoms around the guest (x y z from it, Å)": "Ti 1.93 -1.93 0.00; Ti 1.93 1.93 0.00; Ti -1.93 -1.93 0.00; Ti -1.93 1.93 0.00; Al 0.00 -1.92 -2.10; Al 1.92 0.00 -2.10; Al 0.00 1.92 -2.10; Al -1.92 0.00 -2.10; Al 0.00 -1.92 2.11; Al 1.92 0.00 2.11; Al -1.92 0.00 2.11; Al 0.00 1.92 2.11", "each Wyckoff site's energy over the lowest, with the quicker settings, eV": [["2b", 0.0], ["4d", 0.44]]}}}, "compared": {"Ti-rich": {"lowest of these sites": {"r²SCAN": "Ti site", "PBEsol": "Ti site", "RPBE": "Ti site", "optB86b-vdW": "Ti site"}, "each route's highest saddle over the guest on its lowest site, eV": {"by Al vacancies": {"r²SCAN": 3.25, "PBEsol": 3.11, "RPBE": 2.86, "optB86b-vdW": 2.94}}}, "Al-rich": {"lowest of these sites": {"r²SCAN": "Ti site", "PBEsol": "Ti site", "RPBE": "Ti site", "optB86b-vdW": "Ti site"}, "each route's highest saddle over the guest on its lowest site, eV": {"by Al vacancies": {"r²SCAN": 6.15, "PBEsol": 5.8, "RPBE": 5.45, "optB86b-vdW": 5.62}}}}, "notes_on_the_results": {"doubts": ["The route by Al vacancies has doubts, which its own record lists."]}, "run_times": ["r²SCAN relaxation of the perfect supercell, in our DFT code (108 atoms): 36 s on 16 vCPUs (AMD EPYC).", "r²SCAN single points at the full cutoff, on the fine mesh with a search for lower electronic states, and on the coarse mesh, in our DFT code, 3 runs (108 atoms): 538 to 819 s each on 16 vCPUs (AMD EPYC).", "single points in PBEsol, RPBE, optB86b-vdW, in our DFT code, 3 runs (108 atoms): 66 to 113 s each on 8 vCPUs (AMD EPYC).", "relaxations of a reference crystal or molecule in each functional, in our DFT code, 8 runs (1 to 4 atoms): 5 to 48 s each on 8 vCPUs (AMD EPYC).", "a search for single sites' forms with the learned potential PET-MAD-S 1.6, which only proposes structures, 2 runs (108 atoms): 97 to 186 s each on 4 vCPUs (AMD EPYC).", "r²SCAN relaxations of one site, in our DFT code, 2 runs (108 atoms): 133 to 261 s each on 8 vCPUs (AMD EPYC)."]}